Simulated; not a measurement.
{"material": "amorphous La₀.₇Nd₀.₃O₁.₅ on GaN", "family": "amorphous insulators on GaN and silicon carbide", "design": {"channel": "GaN", "host": "La", "guest": "Nd", "share": 0.3, "nitrogen": 0}, "what": "one periodic stack of partly crystallised La₀.₇Nd₀.₃O₁.₅ and GaN(0001), with two interfaces", "formula": "Ga120La28Nd12H18N120O69", "method": "Quenched from the melt with the learned potential PET-MAD, and partly relaxed in r²SCAN (our DFT code) with the channel's inner planes held. The barriers use this stack's line-up, HSE06 edges for the channel, and dielectric-dependent PBE0 edges for the vibrating glass. The channel is two mirrored halves, whose backs are capped with hydrogen and face each other across a gap.", "check_against_measurements": {"summary": "Barriers for holes were compared with 18 photoemission values from three groups, mostly of simple oxides on GaN. A change of insulator within one group's values was 0.63 eV off, against 1.03 eV for predicting no change, but among the metal oxides alone it was hardly better than predicting no change. Barriers for electrons failed the same check (1.6 eV off, no better than no change), and oxynitrides, the interface's own dipole and the other properties are unchecked.", "properties": {"barrier for holes": {"bar": "missed, with an error in a change of 0.63 eV, where 0.5 was allowed and predicting no change gives 1.03", "least_change_taken_as_resolved": "0.65 eV"}}, "failed": {"barrier for electrons": "an error in a change of 1.63 eV, against a bar of 0.50 and 1.60 for predicting no change"}}, "known_limit": "Against 12 measured cases on GaN and SiC, ten of this method's conduction edges were within about 0.8 eV, as often high as low. MgO's was about 3 eV too low, and that of an oxide of Al and Ti 1.5 eV too high. So a change in the barrier for electrons between insulators was no better than predicting none. Where our DFT code holds a lanthanide's 4f shell in the core, it uses pslibrary's PAW files with an added f projector. That projector was set by agreement with VASP, so a repeat in VASP isn't wholly independent.", "caveats": ["The learned potential treated Nd as La. DFT has Nd with its 4f shell in the core, so the edges leave out any 4f levels.", "By our own rule, a cell is partly crystallised if its cations' strongest Bragg peak is over half a perfect crystal's. Glassy ones have 0.15 to 0.4 of it, and some lie between.", "The hybrid's gaps of these glasses can miss those of real films by about 2 eV either way. Silica's is 9.9 eV against a measured 8.9 (Afanas'ev and Stesmans, 2000), and MgO's barriers on GaN are 2.3 eV for holes and 0.1 for electrons, against a measured 1.2 and 2.8 (Supardan and colleagues, 2019)."], "against_photoemission": "This very pair wasn't compared. In the check's La₂O₃ on GaN, the barrier for holes is 0.97 eV below one group's measured value. This design may miss by another amount.", "quench_ps": 14.1, "partly_crystallised": true, "strongest_bragg_peak_of_the_cations": 0.702, "barriers_ev": {"electrons": 2.052, "holes": -0.108}, "r2scan_gap_at_one_k_point_ev": 1.808, "largest_force_left_ev_angstrom": 0.297, "structure_from_learned_potential": {"lattice_angstrom": [[9.567, 5.524, 0.0], [-9.567, 5.524, 0.0], [0.0, 0.0, 49.443]], "sites_fractional": [["Ga", 0.0038, 0.4993, 0.5692], ["Ga", 0.1694, 0.8314, 0.5697], ["Ga", 0.9998, 0.9979, 0.568], ["Ga", 0.1636, 0.3246, 0.5681], ["Ga", 0.3314, 0.6636, 0.5656], ["Ga", 0.3364, 0.1712, 0.5672], ["Ga", 0.5002, 0.5026, 0.5709], ["Ga", 0.663, 0.8464, 0.5691], ["Ga", 0.4982, 0.9998, 0.5574], ["Ga", 0.6751, 0.3337, 0.5685], ["Ga", 0.8314, 0.6617, 0.5684], ["Ga", 0.8335, 0.1653, 0.5563], ["N", 0.1657, 0.6664, 0.5545], ["N", 0.3315, 0.0008, 0.5539], ["N", 0.1659, 0.1622, 0.5541], ["N", 0.3305, 0.4937, 0.5552], ["N", 0.498, 0.8328, 0.5524], ["N", 0.5079, 0.3385, 0.5557], ["N", 0.6654, 0.6744, 0.5571], ["N", 0.8343, 0.9981, 0.5531], ["N", 0.6662, 0.1662, 0.5523], ["N", 0.8375, 0.4986, 0.5547], ["N", 0.0013, 0.8307, 0.556], ["N", 0.0014, 0.333, 0.5537], ["Ga", 0.1661, 0.6671, 0.5152], ["Ga", 0.3292, 0.9997, 0.5139], ["Ga", 0.1662, 0.1662, 0.5149], ["Ga", 0.3338, 0.4984, 0.5154], ["Ga", 0.5002, 0.8306, 0.5132], ["Ga", 0.5013, 0.3351, 0.5158], ["Ga", 0.6661, 0.6668, 0.5164], ["Ga", 0.8336, 0.996, 0.5135], ["Ga", 0.6662, 0.1691, 0.5121], ["Ga", 0.8345, 0.5004, 0.5154], ["Ga", 0.0001, 0.8323, 0.5159], ["Ga", 0.0043, 0.3376, 0.5138], ["N", 0.0, 0.5, 0.502], ["N", 0.1667, 0.8333, 0.502], ["N", 0.0, 0.0, 0.502], ["N", 0.1667, 0.3333, 0.502], ["N", 0.3333, 0.6667, 0.502], ["N", 0.3333, 0.1667, 0.502], ["N", 0.5, 0.5, 0.502], ["N", 0.6667, 0.8333, 0.502], ["N", 0.5, 0.0, 0.502], ["N", 0.6667, 0.3333, 0.502], ["N", 0.8333, 0.6667, 0.502], ["N", 0.8333, 0.1667, 0.502], ["Ga", 0.0, 0.5, 0.4624], ["Ga", 0.1667, 0.8333, 0.4624], ["Ga", 0.0, 0.0, 0.4624], ["Ga", 0.1667, 0.3333, 0.4624], ["Ga", 0.3333, 0.6667, 0.4624], ["Ga", 0.3333, 0.1667, 0.4624], ["Ga", 0.5, 0.5, 0.4624], ["Ga", 0.6667, 0.8333, 0.4624], ["Ga", 0.5, 0.0, 0.4624], ["Ga", 0.6667, 0.3333, 0.4624], ["Ga", 0.8333, 0.6667, 0.4624], ["Ga", 0.8333, 0.1667, 0.4624], ["N", 0.1667, 0.6667, 0.4495], ["N", 0.3333, 1.0, 0.4495], ["N", 0.1667, 0.1667, 0.4495], ["N", 0.3333, 0.5, 0.4495], ["N", 0.5, 0.8333, 0.4495], ["N", 0.5, 0.3333, 0.4495], ["N", 0.6667, 0.6667, 0.4495], ["N", 0.8333, 1.0, 0.4495], ["N", 0.6667, 0.1667, 0.4495], ["N", 0.8333, 0.5, 0.4495], ["N", 0.0, 0.8333, 0.4495], ["N", 1.0, 0.3333, 0.4495], ["Ga", 0.1667, 0.6667, 0.4099], ["Ga", 0.3333, 1.0, 0.4099], ["Ga", 0.1667, 0.1667, 0.4099], ["Ga", 0.3333, 0.5, 0.4099], ["Ga", 0.5, 0.8333, 0.4099], ["Ga", 0.5, 0.3333, 0.4099], ["Ga", 0.6667, 0.6667, 0.4099], ["Ga", 0.8333, 1.0, 0.4099], ["Ga", 0.6667, 0.1667, 0.4099], ["Ga", 0.8333, 0.5, 0.4099], ["Ga", 0.0, 0.8333, 0.4099], ["Ga", 1.0, 0.3333, 0.4099], ["N", 0.0, 0.5, 0.3969], ["N", 0.1667, 0.8333, 0.3969], ["N", 0.0, 0.0, 0.3969], ["N", 0.1667, 0.3333, 0.3969], ["N", 0.3333, 0.6667, 0.3969], ["N", 0.3333, 0.1667, 0.3969], ["N", 0.5, 0.5, 0.3969], ["N", 0.6667, 0.8333, 0.3969], ["N", 0.5, 0.0, 0.3969], ["N", 0.6667, 0.3333, 0.3969], ["N", 0.8333, 0.6667, 0.3969], ["N", 0.8333, 0.1667, 0.3969], ["Ga", 0.0, 0.5, 0.3574], ["Ga", 0.1667, 0.8333, 0.3574], ["Ga", 0.0, 0.0, 0.3574], ["Ga", 0.1667, 0.3333, 0.3574], ["Ga", 0.3333, 0.6667, 0.3574], ["Ga", 0.3333, 0.1667, 0.3574], ["Ga", 0.5, 0.5, 0.3574], ["Ga", 0.6667, 0.8333, 0.3574], ["Ga", 0.5, 0.0, 0.3574], ["Ga", 0.6667, 0.3333, 0.3574], ["Ga", 0.8333, 0.6667, 0.3574], ["Ga", 0.8333, 0.1667, 0.3574], ["N", 0.1667, 0.6667, 0.3444], ["N", 0.3333, 1.0, 0.3444], ["N", 0.1667, 0.1667, 0.3444], ["N", 0.3333, 0.5, 0.3444], ["N", 0.5, 0.8333, 0.3444], ["N", 0.5, 0.3333, 0.3444], ["N", 0.6667, 0.6667, 0.3444], ["N", 0.8333, 1.0, 0.3444], ["N", 0.6667, 0.1667, 0.3444], ["N", 0.8333, 0.5, 0.3444], ["N", 0.0, 0.8333, 0.3444], ["N", 1.0, 0.3333, 0.3444], ["H", 0.3333, 1.0, 0.3238], ["H", 0.1667, 0.1667, 0.3238], ["H", 0.3333, 0.5, 0.3238], ["H", 0.5, 0.8333, 0.3238], ["H", 0.6667, 0.6667, 0.3238], ["H", 0.6667, 0.1667, 0.3238], ["H", 0.8333, 0.5, 0.3238], ["H", 0.0, 0.8333, 0.3238], ["H", 1.0, 0.3333, 0.3238], ["Ga", 0.9927, 0.4888, 0.9991], ["Ga", 0.1662, 0.8305, 0.9983], ["Ga", 0.0032, 0.9961, 0.0002], ["Ga", 0.1695, 0.3301, 0.997], ["Ga", 0.3257, 0.6605, 0.9987], ["Ga", 0.3421, 0.171, 0.9982], ["Ga", 0.4996, 0.5066, 0.0], ["Ga", 0.665, 0.8355, 0.9986], ["Ga", 0.4951, 0.9961, 0.0093], ["Ga", 0.6677, 0.3358, 0.0088], ["Ga", 0.8331, 0.6666, 0.998], ["Ga", 0.837, 0.1648, 0.0081], ["N", 0.1592, 0.6597, 0.012], ["N", 0.331, 0.0003, 0.0137], ["N", 0.172, 0.166, 0.0118], ["N", 0.3296, 0.4976, 0.0128], ["N", 0.4963, 0.8294, 0.0134], ["N", 0.5018, 0.3378, 0.0138], ["N", 0.6691, 0.6718, 0.0124], ["N", 0.8341, 0.9972, 0.0136], ["N", 0.6669, 0.1652, 0.013], ["N", 0.834, 0.5015, 0.0139], ["N", 0.0, 0.828, 0.0129], ["N", 0.0036, 0.3303, 0.0137], ["Ga", 0.1663, 0.6665, 0.0517], ["Ga", 0.329, 0.9998, 0.0535], ["Ga", 0.1671, 0.1673, 0.0516], ["Ga", 0.3323, 0.4994, 0.0521], ["Ga", 0.4994, 0.829, 0.0534], ["Ga", 0.497, 0.334, 0.0536], ["Ga", 0.6677, 0.667, 0.0519], ["Ga", 0.8337, 0.9967, 0.0535], ["Ga", 0.6672, 0.1667, 0.0556], ["Ga", 0.8369, 0.5042, 0.0535], ["Ga", 1.0, 0.8321, 0.0521], ["Ga", 0.0041, 0.3362, 0.0533], ["N", 0.0, 0.5, 0.0655], ["N", 0.1667, 0.8333, 0.0655], ["N", 0.0, 0.0, 0.0655], ["N", 0.1667, 0.3333, 0.0655], ["N", 0.3333, 0.6667, 0.0655], ["N", 0.3333, 0.1667, 0.0655], ["N", 0.5, 0.5, 0.0655], ["N", 0.6667, 0.8333, 0.0655], ["N", 0.5, 0.0, 0.0655], ["N", 0.6667, 0.3333, 0.0655], ["N", 0.8333, 0.6667, 0.0655], ["N", 0.8333, 0.1667, 0.0655], ["Ga", 0.0, 0.5, 0.1051], ["Ga", 0.1667, 0.8333, 0.1051], ["Ga", 0.0, 0.0, 0.1051], ["Ga", 0.1667, 0.3333, 0.1051], ["Ga", 0.3333, 0.6667, 0.1051], ["Ga", 0.3333, 0.1667, 0.1051], ["Ga", 0.5, 0.5, 0.1051], ["Ga", 0.6667, 0.8333, 0.1051], ["Ga", 0.5, 0.0, 0.1051], ["Ga", 0.6667, 0.3333, 0.1051], ["Ga", 0.8333, 0.6667, 0.1051], ["Ga", 0.8333, 0.1667, 0.1051], ["N", 0.1667, 0.6667, 0.118], ["N", 0.3333, 1.0, 0.118], ["N", 0.1667, 0.1667, 0.118], ["N", 0.3333, 0.5, 0.118], ["N", 0.5, 0.8333, 0.118], ["N", 0.5, 0.3333, 0.118], ["N", 0.6667, 0.6667, 0.118], ["N", 0.8333, 1.0, 0.118], ["N", 0.6667, 0.1667, 0.118], ["N", 0.8333, 0.5, 0.118], ["N", 0.0, 0.8333, 0.118], ["N", 1.0, 0.3333, 0.118], ["Ga", 0.1667, 0.6667, 0.1576], ["Ga", 0.3333, 1.0, 0.1576], ["Ga", 0.1667, 0.1667, 0.1576], ["Ga", 0.3333, 0.5, 0.1576], ["Ga", 0.5, 0.8333, 0.1576], ["Ga", 0.5, 0.3333, 0.1576], ["Ga", 0.6667, 0.6667, 0.1576], ["Ga", 0.8333, 1.0, 0.1576], ["Ga", 0.6667, 0.1667, 0.1576], ["Ga", 0.8333, 0.5, 0.1576], ["Ga", 0.0, 0.8333, 0.1576], ["Ga", 1.0, 0.3333, 0.1576], ["N", 0.0, 0.5, 0.1705], ["N", 0.1667, 0.8333, 0.1705], ["N", 0.0, 0.0, 0.1705], ["N", 0.1667, 0.3333, 0.1705], ["N", 0.3333, 0.6667, 0.1705], ["N", 0.3333, 0.1667, 0.1705], ["N", 0.5, 0.5, 0.1705], ["N", 0.6667, 0.8333, 0.1705], ["N", 0.5, 0.0, 0.1705], ["N", 0.6667, 0.3333, 0.1705], ["N", 0.8333, 0.6667, 0.1705], ["N", 0.8333, 0.1667, 0.1705], ["Ga", 0.0, 0.5, 0.2101], ["Ga", 0.1667, 0.8333, 0.2101], ["Ga", 0.0, 0.0, 0.2101], ["Ga", 0.1667, 0.3333, 0.2101], ["Ga", 0.3333, 0.6667, 0.2101], ["Ga", 0.3333, 0.1667, 0.2101], ["Ga", 0.5, 0.5, 0.2101], ["Ga", 0.6667, 0.8333, 0.2101], ["Ga", 0.5, 0.0, 0.2101], ["Ga", 0.6667, 0.3333, 0.2101], ["Ga", 0.8333, 0.6667, 0.2101], ["Ga", 0.8333, 0.1667, 0.2101], ["N", 0.1667, 0.6667, 0.2231], ["N", 0.3333, 1.0, 0.2231], ["N", 0.1667, 0.1667, 0.2231], ["N", 0.3333, 0.5, 0.2231], ["N", 0.5, 0.8333, 0.2231], ["N", 0.5, 0.3333, 0.2231], ["N", 0.6667, 0.6667, 0.2231], ["N", 0.8333, 1.0, 0.2231], ["N", 0.6667, 0.1667, 0.2231], ["N", 0.8333, 0.5, 0.2231], ["N", 0.0, 0.8333, 0.2231], ["N", 1.0, 0.3333, 0.2231], ["H", 0.3333, 1.0, 0.2437], ["H", 0.1667, 0.1667, 0.2437], ["H", 0.3333, 0.5, 0.2437], ["H", 0.5, 0.8333, 0.2437], ["H", 0.6667, 0.6667, 0.2437], ["H", 0.6667, 0.1667, 0.2437], ["H", 0.8333, 0.5, 0.2437], ["H", 0.0, 0.8333, 0.2437], ["H", 1.0, 0.3333, 0.2437], ["Nd", 0.5383, 0.3218, 0.6292], ["La", 0.7269, 0.7465, 0.8081], ["O", 0.3806, 0.0184, 0.9105], ["O", 0.3314, 0.6747, 0.9622], ["O", 0.8677, 0.2121, 0.873], ["O", 0.4867, 0.493, 0.6082], ["La", 0.8506, 0.3549, 0.6963], ["O", 0.7056, 0.8825, 0.7666], ["O", 0.3956, 0.1842, 0.963], ["O", 0.6627, 0.1681, 0.7996], ["La", 0.6344, 0.1592, 0.8853], ["O", 0.0231, 0.4815, 0.6054], ["O", 0.3971, 0.2747, 0.8068], ["La", 0.7299, 0.56, 0.8751], ["O", 0.4656, 0.7179, 0.8108], ["Nd", 0.1914, 0.034, 0.9359], ["O", 0.1047, 0.421, 0.7143], ["O", 0.4628, 0.3089, 0.7172], ["O", 0.3074, 0.5486, 0.8622], ["La", 0.944, 0.9872, 0.754], ["Nd", 0.1658, 0.0134, 0.6321], ["O", 0.2483, 0.865, 0.7123], ["Nd", 0.8774, 0.1893, 0.8199], ["La", 0.698, 0.1057, 0.7526], ["La", 0.051, 0.4195, 0.7621], ["O", 0.0759, 0.656, 0.86], ["O", 0.868, 0.0261, 0.657], ["La", 0.7191, 0.9197, 0.6942], ["O", 0.9739, 0.7947, 0.649], ["O", 0.6885, 0.1197, 0.928], ["O", 0.1181, 0.6575, 0.7673], ["O", 0.8102, 0.5948, 0.825], ["O", 0.1323, 0.2942, 0.6049], ["Nd", 0.4763, 0.6966, 0.762], ["O", 0.3242, 0.7087, 0.656], ["O", 0.5732, 0.5828, 0.8439], ["O", 0.7496, 0.9416, 0.835], ["O", 0.5004, 0.5088, 0.9635], ["La", 0.4912, 0.9378, 0.8143], ["O", 0.0994, 0.4642, 0.9137], ["O", 0.4573, 0.9139, 0.7643], ["O", 0.7078, 0.4179, 0.6648], ["O", 0.0575, 0.8248, 0.9115], ["La", 0.4712, 0.9098, 0.9413], ["La", 0.0187, 0.813, 0.6939], ["O", 0.9254, 0.1743, 0.775], ["La", 0.0174, 0.6237, 0.9344], ["O", 0.1695, 0.054, 0.6812], ["La", 0.173, 0.0712, 0.8141], ["La", 0.0733, 0.4504, 0.8666], ["O", 0.9017, 0.1117, 0.7171], ["O", 0.9326, 0.4276, 0.9648], ["O", 0.5709, 0.5452, 0.7804], ["Nd", 0.2435, 0.6485, 0.6985], ["La", 0.6398, 0.3683, 0.8126], ["O", 0.8255, 0.3416, 0.7415], ["La", 0.9374, 0.0212, 0.871], ["La", 0.616, 0.4087, 0.9423], ["O", 0.849, 0.8296, 0.717], ["La", 0.7718, 0.7963, 0.6279], ["O", 0.6393, 0.3277, 0.8564], ["La", 0.4203, 0.8818, 0.6259], ["La", 0.5362, 0.5205, 0.6915], ["O", 0.8146, 0.6316, 0.605], ["La", 0.0936, 0.2291, 0.688], ["Nd", 0.5352, 0.7506, 0.8685], ["O", 0.4142, 0.0745, 0.65], ["O", 0.6243, 0.0883, 0.7051], ["Nd", 0.9428, 0.2509, 0.9339], ["O", 0.802, 0.4712, 0.9114], ["O", 0.6485, 0.7209, 0.6663], ["O", 0.3407, 0.1682, 0.6037], ["O", 0.9724, 0.8665, 0.7936], ["O", 0.3635, 0.6867, 0.6015], ["O", 0.1932, 0.8475, 0.9619], ["La", 0.9302, 0.5649, 0.6363], ["O", 0.2068, 0.8505, 0.6065], ["O", 0.4585, 0.7532, 0.9118], ["Nd", 0.8104, 0.8328, 0.9351], ["O", 0.5441, 0.4871, 0.909], ["O", 0.3335, 0.4, 0.6677], ["O", 0.4846, 0.9465, 0.8611], ["O", 0.2786, 0.4534, 0.7728], ["Nd", 0.2331, 0.8801, 0.8747], ["La", 0.0355, 0.6707, 0.8134], ["O", 0.9798, 0.0707, 0.9152], ["O", 0.1204, 0.985, 0.8573], ["O", 0.664, 0.8734, 0.9629], ["O", 0.9738, 0.9952, 0.6048], ["O", 0.8229, 0.6417, 0.9609], ["O", 0.9926, 0.4362, 0.8144], ["O", 0.6955, 0.2987, 0.6042], ["O", 0.2034, 0.0896, 0.761], ["O", 0.9938, 0.9734, 0.9641], ["O", 0.0998, 0.2247, 0.8337], ["La", 0.2829, 0.4958, 0.6292], ["O", 0.2634, 0.9049, 0.8117], ["Nd", 0.4129, 0.0975, 0.6954], ["La", 0.3854, 0.3287, 0.7598], ["La", 0.2412, 0.8887, 0.7601], ["O", 0.157, 0.3266, 0.9603], ["O", 0.7603, 0.7974, 0.8877], ["O", 0.4624, 0.6566, 0.7153], ["Nd", 0.345, 0.5222, 0.9316], ["La", 0.9044, 0.181, 0.6222], ["La", 0.3553, 0.4682, 0.8226], ["O", 0.0104, 0.5958, 0.6848], ["O", 0.9949, 0.3246, 0.6584], ["O", 0.6654, 0.9182, 0.6038]]}, "structure_after_r2scan": {"lattice_angstrom": [[9.567, 5.524, 0.0], [-9.567, 5.524, 0.0], [0.0, 0.0, 49.443]], "sites_fractional": [["Ga", 0.9991, 0.4959, 0.5706], ["Ga", 0.1705, 0.8315, 0.5699], ["Ga", 0.0027, 0.0012, 0.569], ["Ga", 0.1678, 0.329, 0.5672], ["Ga", 0.3303, 0.6629, 0.5664], ["Ga", 0.3343, 0.1708, 0.5677], ["Ga", 0.5007, 0.5027, 0.5706], ["Ga", 0.6613, 0.8431, 0.5684], ["Ga", 0.4988, 0.0001, 0.5589], ["Ga", 0.6718, 0.3381, 0.5699], ["Ga", 0.8329, 0.6655, 0.5681], ["Ga", 0.8329, 0.1652, 0.5581], ["N", 0.1628, 0.6634, 0.5551], ["N", 0.3324, 0.0015, 0.554], ["N", 0.1657, 0.1638, 0.5538], ["N", 0.3332, 0.4972, 0.5545], ["N", 0.4958, 0.8323, 0.5525], ["N", 0.5048, 0.3374, 0.5554], ["N", 0.6656, 0.6739, 0.5562], ["N", 0.8349, 0.9987, 0.5536], ["N", 0.6665, 0.1688, 0.5536], ["N", 0.8359, 0.4996, 0.5548], ["N", 0.0038, 0.8342, 0.5559], ["N", 0.0009, 0.3329, 0.5539], ["Ga", 0.1654, 0.6664, 0.5159], ["Ga", 0.3298, 0.9999, 0.5144], ["Ga", 0.1661, 0.166, 0.5151], ["Ga", 0.3342, 0.4991, 0.5155], ["Ga", 0.4996, 0.8308, 0.5136], ["Ga", 0.501, 0.3349, 0.5161], ["Ga", 0.6659, 0.6667, 0.5163], ["Ga", 0.8341, 0.9968, 0.5142], ["Ga", 0.6662, 0.1694, 0.5132], ["Ga", 0.8342, 0.5003, 0.5159], ["Ga", 0.0005, 0.833, 0.5162], ["Ga", 0.0037, 0.3372, 0.5144], ["N", 0.0, 0.5, 0.502], ["N", 0.1667, 0.8333, 0.502], ["N", 0.0, 0.0, 0.502], ["N", 0.1667, 0.3333, 0.502], ["N", 0.3333, 0.6667, 0.502], ["N", 0.3333, 0.1667, 0.502], ["N", 0.5, 0.5, 0.502], ["N", 0.6667, 0.8333, 0.502], ["N", 0.5, 0.0, 0.502], ["N", 0.6667, 0.3333, 0.502], ["N", 0.8333, 0.6667, 0.502], ["N", 0.8333, 0.1667, 0.502], ["Ga", 0.0, 0.5, 0.4624], ["Ga", 0.1667, 0.8333, 0.4624], ["Ga", 0.0, 0.0, 0.4624], ["Ga", 0.1667, 0.3333, 0.4624], ["Ga", 0.3333, 0.6667, 0.4624], ["Ga", 0.3333, 0.1667, 0.4624], ["Ga", 0.5, 0.5, 0.4624], ["Ga", 0.6667, 0.8333, 0.4624], ["Ga", 0.5, 0.0, 0.4624], ["Ga", 0.6667, 0.3333, 0.4624], ["Ga", 0.8333, 0.6667, 0.4624], ["Ga", 0.8333, 0.1667, 0.4624], ["N", 0.1667, 0.6667, 0.4495], ["N", 0.3333, 1.0, 0.4495], ["N", 0.1667, 0.1667, 0.4495], ["N", 0.3333, 0.5, 0.4495], ["N", 0.5, 0.8333, 0.4495], ["N", 0.5, 0.3333, 0.4495], ["N", 0.6667, 0.6667, 0.4495], ["N", 0.8333, 1.0, 0.4495], ["N", 0.6667, 0.1667, 0.4495], ["N", 0.8333, 0.5, 0.4495], ["N", 0.0, 0.8333, 0.4495], ["N", 1.0, 0.3333, 0.4495], ["Ga", 0.1667, 0.6667, 0.4099], ["Ga", 0.3333, 1.0, 0.4099], ["Ga", 0.1667, 0.1667, 0.4099], ["Ga", 0.3333, 0.5, 0.4099], ["Ga", 0.5, 0.8333, 0.4099], ["Ga", 0.5, 0.3333, 0.4099], ["Ga", 0.6667, 0.6667, 0.4099], ["Ga", 0.8333, 1.0, 0.4099], ["Ga", 0.6667, 0.1667, 0.4099], ["Ga", 0.8333, 0.5, 0.4099], ["Ga", 0.0, 0.8333, 0.4099], ["Ga", 1.0, 0.3333, 0.4099], ["N", 0.0, 0.5, 0.3969], ["N", 0.1667, 0.8333, 0.3969], ["N", 0.0, 0.0, 0.3969], ["N", 0.1667, 0.3333, 0.3969], ["N", 0.3333, 0.6667, 0.3969], ["N", 0.3333, 0.1667, 0.3969], ["N", 0.5, 0.5, 0.3969], ["N", 0.6667, 0.8333, 0.3969], ["N", 0.5, 0.0, 0.3969], ["N", 0.6667, 0.3333, 0.3969], ["N", 0.8333, 0.6667, 0.3969], ["N", 0.8333, 0.1667, 0.3969], ["Ga", 0.0, 0.5, 0.3574], ["Ga", 0.1667, 0.8333, 0.3574], ["Ga", 0.0, 0.0, 0.3574], ["Ga", 0.1667, 0.3333, 0.3574], ["Ga", 0.3333, 0.6667, 0.3574], ["Ga", 0.3333, 0.1667, 0.3574], ["Ga", 0.5, 0.5, 0.3574], ["Ga", 0.6667, 0.8333, 0.3574], ["Ga", 0.5, 0.0, 0.3574], ["Ga", 0.6667, 0.3333, 0.3574], ["Ga", 0.8333, 0.6667, 0.3574], ["Ga", 0.8333, 0.1667, 0.3574], ["N", 0.1667, 0.6667, 0.3444], ["N", 0.3333, 1.0, 0.3444], ["N", 0.1667, 0.1667, 0.3444], ["N", 0.3333, 0.5, 0.3444], ["N", 0.5, 0.8333, 0.3444], ["N", 0.5, 0.3333, 0.3444], ["N", 0.6667, 0.6667, 0.3444], ["N", 0.8333, 1.0, 0.3444], ["N", 0.6667, 0.1667, 0.3444], ["N", 0.8333, 0.5, 0.3444], ["N", 0.0, 0.8333, 0.3444], ["N", 1.0, 0.3333, 0.3444], ["H", 0.3333, 1.0, 0.3238], ["H", 0.1667, 0.1667, 0.3238], ["H", 0.3333, 0.5, 0.3238], ["H", 0.5, 0.8333, 0.3238], ["H", 0.6667, 0.6667, 0.3238], ["H", 0.6667, 0.1667, 0.3238], ["H", 0.8333, 0.5, 0.3238], ["H", 0.0, 0.8333, 0.3238], ["H", 1.0, 0.3333, 0.3238], ["Ga", 0.9922, 0.4886, 0.9985], ["Ga", 0.1652, 0.8306, 0.9978], ["Ga", 0.0039, 0.9969, 0.0002], ["Ga", 0.1691, 0.3312, 0.9959], ["Ga", 0.3259, 0.661, 0.9985], ["Ga", 0.3406, 0.1712, 0.9978], ["Ga", 0.4982, 0.5071, 0.9995], ["Ga", 0.666, 0.8366, 0.9979], ["Ga", 0.4952, 0.9972, 0.0084], ["Ga", 0.6699, 0.3379, 0.0068], ["Ga", 0.8325, 0.6684, 0.9975], ["Ga", 0.8381, 0.1667, 0.0059], ["N", 0.1591, 0.6603, 0.0119], ["N", 0.331, 0.0007, 0.0136], ["N", 0.172, 0.1677, 0.0118], ["N", 0.3289, 0.498, 0.0129], ["N", 0.4973, 0.831, 0.0132], ["N", 0.5031, 0.3384, 0.0133], ["N", 0.6682, 0.6722, 0.0123], ["N", 0.8348, 0.9994, 0.0134], ["N", 0.6676, 0.1666, 0.013], ["N", 0.8346, 0.5034, 0.0137], ["N", 0.9998, 0.8279, 0.0132], ["N", 0.0037, 0.3311, 0.0136], ["Ga", 0.1658, 0.6663, 0.0512], ["Ga", 0.3291, 0.9998, 0.053], ["Ga", 0.1673, 0.1679, 0.0512], ["Ga", 0.3318, 0.4991, 0.0517], ["Ga", 0.4994, 0.8293, 0.0529], ["Ga", 0.4978, 0.3342, 0.0528], ["Ga", 0.6676, 0.6672, 0.0515], ["Ga", 0.8338, 0.9976, 0.0528], ["Ga", 0.6675, 0.1671, 0.0547], ["Ga", 0.8365, 0.5041, 0.0529], ["Ga", 0.9998, 0.8318, 0.0519], ["Ga", 0.0039, 0.3357, 0.0527], ["N", 0.0, 0.5, 0.0655], ["N", 0.1667, 0.8333, 0.0655], ["N", 0.0, 0.0, 0.0655], ["N", 0.1667, 0.3333, 0.0655], ["N", 0.3333, 0.6667, 0.0655], ["N", 0.3333, 0.1667, 0.0655], ["N", 0.5, 0.5, 0.0655], ["N", 0.6667, 0.8333, 0.0655], ["N", 0.5, 0.0, 0.0655], ["N", 0.6667, 0.3333, 0.0655], ["N", 0.8333, 0.6667, 0.0655], ["N", 0.8333, 0.1667, 0.0655], ["Ga", 0.0, 0.5, 0.1051], ["Ga", 0.1667, 0.8333, 0.1051], ["Ga", 0.0, 0.0, 0.1051], ["Ga", 0.1667, 0.3333, 0.1051], ["Ga", 0.3333, 0.6667, 0.1051], ["Ga", 0.3333, 0.1667, 0.1051], ["Ga", 0.5, 0.5, 0.1051], ["Ga", 0.6667, 0.8333, 0.1051], ["Ga", 0.5, 0.0, 0.1051], ["Ga", 0.6667, 0.3333, 0.1051], ["Ga", 0.8333, 0.6667, 0.1051], ["Ga", 0.8333, 0.1667, 0.1051], ["N", 0.1667, 0.6667, 0.118], ["N", 0.3333, 1.0, 0.118], ["N", 0.1667, 0.1667, 0.118], ["N", 0.3333, 0.5, 0.118], ["N", 0.5, 0.8333, 0.118], ["N", 0.5, 0.3333, 0.118], ["N", 0.6667, 0.6667, 0.118], ["N", 0.8333, 1.0, 0.118], ["N", 0.6667, 0.1667, 0.118], ["N", 0.8333, 0.5, 0.118], ["N", 0.0, 0.8333, 0.118], ["N", 1.0, 0.3333, 0.118], ["Ga", 0.1667, 0.6667, 0.1576], ["Ga", 0.3333, 1.0, 0.1576], ["Ga", 0.1667, 0.1667, 0.1576], ["Ga", 0.3333, 0.5, 0.1576], ["Ga", 0.5, 0.8333, 0.1576], ["Ga", 0.5, 0.3333, 0.1576], ["Ga", 0.6667, 0.6667, 0.1576], ["Ga", 0.8333, 1.0, 0.1576], ["Ga", 0.6667, 0.1667, 0.1576], ["Ga", 0.8333, 0.5, 0.1576], ["Ga", 0.0, 0.8333, 0.1576], ["Ga", 1.0, 0.3333, 0.1576], ["N", 0.0, 0.5, 0.1705], ["N", 0.1667, 0.8333, 0.1705], ["N", 0.0, 0.0, 0.1705], ["N", 0.1667, 0.3333, 0.1705], ["N", 0.3333, 0.6667, 0.1705], ["N", 0.3333, 0.1667, 0.1705], ["N", 0.5, 0.5, 0.1705], ["N", 0.6667, 0.8333, 0.1705], ["N", 0.5, 0.0, 0.1705], ["N", 0.6667, 0.3333, 0.1705], ["N", 0.8333, 0.6667, 0.1705], ["N", 0.8333, 0.1667, 0.1705], ["Ga", 0.0, 0.5, 0.2101], ["Ga", 0.1667, 0.8333, 0.2101], ["Ga", 0.0, 0.0, 0.2101], ["Ga", 0.1667, 0.3333, 0.2101], ["Ga", 0.3333, 0.6667, 0.2101], ["Ga", 0.3333, 0.1667, 0.2101], ["Ga", 0.5, 0.5, 0.2101], ["Ga", 0.6667, 0.8333, 0.2101], ["Ga", 0.5, 0.0, 0.2101], ["Ga", 0.6667, 0.3333, 0.2101], ["Ga", 0.8333, 0.6667, 0.2101], ["Ga", 0.8333, 0.1667, 0.2101], ["N", 0.1667, 0.6667, 0.2231], ["N", 0.3333, 1.0, 0.2231], ["N", 0.1667, 0.1667, 0.2231], ["N", 0.3333, 0.5, 0.2231], ["N", 0.5, 0.8333, 0.2231], ["N", 0.5, 0.3333, 0.2231], ["N", 0.6667, 0.6667, 0.2231], ["N", 0.8333, 1.0, 0.2231], ["N", 0.6667, 0.1667, 0.2231], ["N", 0.8333, 0.5, 0.2231], ["N", 0.0, 0.8333, 0.2231], ["N", 1.0, 0.3333, 0.2231], ["H", 0.3333, 1.0, 0.2437], ["H", 0.1667, 0.1667, 0.2437], ["H", 0.3333, 0.5, 0.2437], ["H", 0.5, 0.8333, 0.2437], ["H", 0.6667, 0.6667, 0.2437], ["H", 0.6667, 0.1667, 0.2437], ["H", 0.8333, 0.5, 0.2437], ["H", 0.0, 0.8333, 0.2437], ["H", 1.0, 0.3333, 0.2437], ["Nd", 0.5094, 0.3169, 0.6314], ["La", 0.7257, 0.7558, 0.8092], ["O", 0.3732, 0.0172, 0.9117], ["O", 0.3316, 0.6768, 0.9624], ["O", 0.875, 0.2206, 0.8797], ["O", 0.49, 0.4946, 0.6073], ["La", 0.8926, 0.3356, 0.6986], ["O", 0.7056, 0.8916, 0.765], ["O", 0.3885, 0.1797, 0.9627], ["O", 0.6634, 0.1758, 0.8004], ["La", 0.6351, 0.1649, 0.8865], ["O", 0.9948, 0.462, 0.6067], ["O", 0.396, 0.2854, 0.8071], ["La", 0.7317, 0.5698, 0.8754], ["O", 0.4726, 0.7292, 0.8123], ["Nd", 0.1854, 0.0272, 0.9359], ["O", 0.123, 0.4267, 0.7172], ["O", 0.412, 0.2879, 0.716], ["O", 0.3096, 0.5573, 0.8638], ["La", 0.9471, 0.9944, 0.7551], ["Nd", 0.1659, 0.995, 0.6325], ["O", 0.254, 0.8627, 0.713], ["Nd", 0.8757, 0.1948, 0.8202], ["La", 0.6943, 0.1078, 0.7542], ["La", 0.0535, 0.4313, 0.7655], ["O", 0.0719, 0.6611, 0.8624], ["O", 0.8294, 0.0176, 0.6551], ["La", 0.7237, 0.9204, 0.696], ["O", 0.968, 0.7881, 0.65], ["O", 0.6852, 0.1317, 0.93], ["O", 0.1122, 0.6676, 0.7698], ["O", 0.8066, 0.6009, 0.8254], ["O", 0.1474, 0.3102, 0.6036], ["Nd", 0.4768, 0.7041, 0.7631], ["O", 0.3401, 0.7072, 0.658], ["O", 0.5752, 0.5928, 0.8451], ["O", 0.7477, 0.9576, 0.8368], ["O", 0.4878, 0.5056, 0.9634], ["La", 0.4903, 0.9448, 0.816], ["O", 0.1027, 0.4724, 0.9145], ["O", 0.4544, 0.9162, 0.7661], ["O", 0.6842, 0.4372, 0.6645], ["O", 0.0465, 0.8232, 0.912], ["La", 0.4683, 0.9123, 0.9411], ["La", 0.0175, 0.7984, 0.6945], ["O", 0.9257, 0.1805, 0.7766], ["La", 0.0092, 0.6211, 0.9335], ["O", 0.1702, 0.0406, 0.6804], ["La", 0.1737, 0.0816, 0.8162], ["La", 0.0739, 0.455, 0.8673], ["O", 0.9229, 0.1266, 0.7149], ["O", 0.923, 0.4204, 0.9651], ["O", 0.5705, 0.5583, 0.7803], ["Nd", 0.2528, 0.6531, 0.6998], ["La", 0.6382, 0.3747, 0.8135], ["O", 0.8371, 0.3438, 0.7408], ["La", 0.9404, 0.0289, 0.8725], ["La", 0.6022, 0.4058, 0.9411], ["O", 0.8606, 0.8333, 0.7178], ["La", 0.7675, 0.8018, 0.6294], ["O", 0.6409, 0.3339, 0.8574], ["La", 0.4274, 0.8763, 0.6274], ["La", 0.5585, 0.5208, 0.693], ["O", 0.8211, 0.6495, 0.6043], ["La", 0.1538, 0.2397, 0.6934], ["Nd", 0.5356, 0.7581, 0.8695], ["O", 0.4096, 0.0676, 0.6499], ["O", 0.6229, 0.0862, 0.7069], ["Nd", 0.9382, 0.2536, 0.9313], ["O", 0.7933, 0.4684, 0.9117], ["O", 0.6494, 0.7226, 0.6682], ["O", 0.3244, 0.1637, 0.6038], ["O", 0.9713, 0.8796, 0.7955], ["O", 0.3564, 0.6803, 0.6023], ["O", 0.1923, 0.8469, 0.9617], ["La", 0.8939, 0.5482, 0.6368], ["O", 0.214, 0.8509, 0.6061], ["O", 0.4566, 0.7556, 0.9123], ["Nd", 0.8152, 0.8374, 0.9349], ["O", 0.5378, 0.4957, 0.9092], ["O", 0.3755, 0.3883, 0.6638], ["O", 0.4783, 0.9458, 0.863], ["O", 0.2797, 0.47, 0.7755], ["Nd", 0.2332, 0.8851, 0.8754], ["La", 0.0343, 0.6799, 0.8156], ["O", 0.9775, 0.0704, 0.9174], ["O", 0.1338, 0.0033, 0.86], ["O", 0.6699, 0.8781, 0.9626], ["O", 0.9838, 0.0036, 0.606], ["O", 0.8173, 0.6439, 0.9607], ["O", 0.9899, 0.4415, 0.8161], ["O", 0.6824, 0.3189, 0.606], ["O", 0.2011, 0.0982, 0.7621], ["O", 0.9973, 0.9685, 0.9648], ["O", 0.0897, 0.2281, 0.836], ["La", 0.2931, 0.494, 0.6319], ["O", 0.2599, 0.9113, 0.8138], ["Nd", 0.4109, 0.0895, 0.6954], ["La", 0.3778, 0.3392, 0.7607], ["La", 0.2414, 0.896, 0.7614], ["O", 0.1527, 0.328, 0.9596], ["O", 0.7574, 0.8034, 0.8886], ["O", 0.456, 0.6514, 0.7175], ["Nd", 0.3411, 0.5287, 0.9311], ["La", 0.9316, 0.1915, 0.624], ["La", 0.3576, 0.4809, 0.824], ["O", 0.0136, 0.5794, 0.6841], ["O", 0.0655, 0.3217, 0.6593], ["O", 0.657, 0.9104, 0.6025]]}, "definitions": "The barrier for holes is the channel's valence edge less the insulator's, and that for electrons is the insulator's conduction edge less the channel's. By our own rule, the glass's valence edge passes over one filled level for every 20 anions, which in oxides usually puts it 0.2 to 0.7 eV under the highest, and with nitrogen can put it further. Its conduction edge passes over up to as many empty levels that are spread over fewer than ten atoms.", "run_times": ["r²SCAN and HSE06 on the channel's crystal in our DFT code (4 atoms): 11 s on 16 vCPUs (Intel Xeon).", "melt, quench and vibrations of the glass with PET-MAD, 6 runs (90 atoms): 1,825 to 2,388 s each on 4 vCPUs (AMD EPYC).", "r²SCAN relaxation of the glass in our DFT code, 6 runs (90 atoms): 134 to 750 s each on 16 vCPUs (AMD EPYC, Intel Xeon).", "levels of the glass in our DFT code, once with HSE06 and twice with dielectric-dependent PBE0, 6 runs (90 atoms): 271 to 945 s each on 16 vCPUs (AMD EPYC, Intel Xeon).", "melt and quench of the insulator on the channel with PET-MAD, 10 runs (277 atoms): 642 to 1,619 s each on 16 vCPUs (AMD EPYC, Intel Xeon).", "r²SCAN relaxation of the stack in our DFT code, 10 runs (367 atoms): 514 to 1,457 s each on 16 vCPUs (Intel Xeon)."]}